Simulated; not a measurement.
{"title": "Selective deposition: Ti(NMe₂)₄ [tetrakis(dimethylamido)titanium] on a layer of the inhibitor SiMe₂(NMe₂)₂ [bis(dimethylamino)dimethylsilane] on amorphous SiO₂ with 4.1 OH per nm²", "layer": {"each_molecule_binds_by": "SiMe₂(NMe₂)₂ + H* → SiC₄H₁₂N* + C₂H₇N", "molecules_in_the_full_cell": 3, "molecules_per_nm2": 2.1, "note": "The layer is taken as given here, whether or not it would form and last at a process's temperature."}, "notation": "A star marks what is bound to the surface, and an inhibitor's group is written as its formula in square brackets.", "series": [{"series": "Selective deposition: Ti(NMe₂)₄ [tetrakis(dimethylamido)titanium] on a layer of SiMe₂(NMe₂)₂ [bis(dimethylamino)dimethylsilane] on each surface", "what_changes": "the surface"}, {"series": "Selective deposition: each precursor on a layer of SiMe₂(NMe₂)₂ [bis(dimethylamino)dimethylsilane] on amorphous SiO₂ with 4.1 OH per nm²", "what_changes": "the precursor"}, {"series": "Selective deposition: Ti(NMe₂)₄ [tetrakis(dimethylamido)titanium] on a layer of each inhibitor on amorphous SiO₂ with 4.1 OH per nm²", "what_changes": "the inhibitor"}], "method": {"slab": "The slab was cut from a glass that the learned potential PET-MAD-S 1.6 quenched from the melt, and that r²SCAN+rVV10 relaxed to zero stress. Its lower part is held, and the cut bonds there are capped with H or OH. That potential chose which silanols to condense, and annealed the top, and r²SCAN+rVV10 then chose among several forms. Learned potentials proposed the layer's packing. For this record DFT relaxed all but the 34 held atoms of the slab's 152 (Si₃₂C₁₂H₄₅N₃O₆₀), in a periodic cell of 12.05 by 12.04 Å at 91° (1.45 nm²) that is 32.5 Å high. Those atoms and that height are the full layer's.", "dft": "Plane-wave PAW DFT, with a cutoff of 540 eV (around which the plane waves fade out), the Γ point alone, Gaussian smearing of 0.01 eV and a dipole correction. Each gas is one molecule in a box, at the same cutoff. Structures were converged on r²SCAN+rVV10's own forces, to 0.05 eV/Å, or at worst 0.1, unless a doubt says otherwise, by our optimiser, in which a learned potential only chooses the next point. Each energy is then a single point with a search for lower electronic states, magnetic ones included. The values in HSE06-D3(BJ), optB88-vdW, rev-vdW-DF2 and ωB97M-V are such single points on r²SCAN+rVV10's structures, and not those methods' own minima or saddles.", "search": "The structures were proposed by the potential PET-MAD (PET-MAD-S 1.6, learned from r²SCAN without spin), with D3(BJ) added. For binding, the whole precursor was dropped on the layer from up to 30 starts, and the lowest were briefly annealed with the layer. A reaction's own start counts as bound too, unless the potential's way in to it has a hump that would hinder it. A lower start behind such a hump is noted, or listed as a reaction if it binds by over 1.8 eV. Each search's energies count from the lowest, in DFT, of a few forms of the layer alone, among them any lower one that it had itself made. These reactions were searched, unless a note says otherwise: the sort that is fastest on the clean face and up to two others, at the roomiest places that the layer leaves, and the likeliest of a few sorts of attack on the inhibitor. For each, the precursor was lowered into the layer from up to 30 starts, held with its bonds half made, and annealed. The lowest structures were climbed to saddles, or scanned along those bonds. Where the top was low, the precursor was also drawn back out by stages, to look for a higher point on its way in. DFT then converged the best path's top and its products, but didn't follow the path between them. A saddle has a negative curvature in DFT along the reacting bonds, and may have soft unstable motions besides. Where none was reached, the top is a structure that springs held, without the springs' energy, which can lie above or below the true saddle. Where the way in has a top too, the values are for the one whose free energy at 500 K is estimated to be higher, and each rate takes whichever is higher by its own method and temperature. A second learned potential also annealed some of the best structures, and its structure is used where DFT found that clearly lower. A lower pose or path, or another reaction altogether, may exist.", "states": "All of these are r²SCAN+rVV10's, unless a key names another method. An atom's number is its place in the cell, and a bonded neighbour is any atom within about 1.3 times the sum of the covalent radii, which at a saddle can be a mere contact. Energies count from the surface before the step, with any arriving gas far away. A slab's gap and edges are those of the whole thin slab at its k-points, surface states and underside included, so they aren't the material's own. The dipole is the whole cell's, and is positive where its positive end is on top. The room above a site is the mean distance to the inhibitors' nearest heavy atom from points 1.5, 3 and 4.5 Å above it, each counted up to 6 Å. Positions are those of the precursor and the atoms that hold it, with the vacuum along +z.", "rates": "Rates are by transition-state theory, from each named method's energies on r²SCAN+rVV10's structures, with a value for each temperature. The spread is the range of the methods' logarithms. rev-vdW-DF2 and optB88-vdW are close kin, so their agreement shows little. Gases are ideal, with their translation, rigid rotation, symmetry number and spin. Calculated vibrations are r²SCAN+rVV10's harmonic ones, of the whole molecule and of the surface's light atoms that it engages. A small imaginary one counts as real, and any under 50 cm⁻¹ is raised to that. Estimated vibrations come from a rule of ours, which turns a gas's rigid motions into soft vibrations and is fitted to calculated ones, so their prefactors are only typical ones. On 919 calculated states, most of them outside that fit, it misses the free energy's thermal part by 12% on average (about 13-fold in a rate at 280 °C), and by far more with bulky ligands, so it's shifted to match a like calculated state where there is one. For a bulky precursor that is bonded or reacting on an insulator's layer, that shift instead comes from fits of ours to how tightly its structure is held, made on about 4,000 calculated states. With each face left out in turn, they miss those states' thermal part by 5% on average (about threefold in a rate at 250 °C). They're less sure in the most crowded states, and at a top that is no saddle. Every site is taken to cover 0.2 nm², to match the calculated one, to ignore its neighbours and to trap each molecule that strikes it while it's empty. Desorption follows from that by detailed balance. “At once” marks a constant over kT/h, about 10¹³ s⁻¹, where this theory fails and no spread is given. A reaction's rate is how fast an unreacted site is converted for good, if that were its only reaction. A product can fall back until its by-product leaves, or until a further step uses it up, which is assumed to take a second. Only the time that a site spends unreacted is counted, so a rate can exceed that step's. The rate includes the wait for a molecule, so it can't exceed the collisions, and methods that all reach that limit may still differ on the barrier. Tunnelling, other conformers and a weakly bound molecule's free gliding are left out, so the spread isn't the whole error. These are single steps on an ideal face, and not rates of growth."}, "known_errors": ["This method's transition states missed our check against measurements: r²SCAN+rVV10 put 18 of 19, mostly of small molecules on silicon and metals, lower against the gas than experiments do, and was off by 0.38 eV on average (76% of their mean size, or 3.7 decades in a rate at 250 °C), and rev-vdW-DF2 by 0.30 eV (59%). A second check judged r²SCAN+rVV10's mean errors by pass marks that we fixed beforehand. Its measurements are mostly of small molecules, and its desorptions mostly of weakly bound ones, near 200 K. The 55 free-energy barriers to desorption from metals were 22% off, mostly too high, which passes, but is no better than guessing one value for all (rev-vdW-DF2 was 30% off, mostly too low, and misses). Without Au and Ag r²SCAN+rVV10's error is 32%, which would miss. The 31 on bare oxides and graphite were 18% off, which passes (rev-vdW-DF2 was 29% off, and misses). The 20 prefactors of desorption were 1.5 decades off, mostly too high, which only just passes, but is no better than guessing one value for all. The 16 free-energy barriers to a first reaction on metals were 26% off, mostly too low, which misses (rev-vdW-DF2 was 26% off, mostly too low, and misses). The 14 free-energy barriers to a layer's decomposition on metals were 51% off, mostly too high, which misses, and is no better than guessing one value for all (rev-vdW-DF2 was 50% off, and misses). The worst was four times too high, in a perfect layer that left its fragments no free site, and 3 more layers gave no value. The 10 chances that a precursor reacts at a collision were 4.2 decades off, too high in 8, which misses, and is no better than guessing one value for all (rev-vdW-DF2 was 4.0 decades off, too high in 8, and misses). About half of those references are our estimates from the dose that saturates a face, whereas the calculation is for its best site. The 12 chances that H₂ or CH₄ reacts at a collision with a metal were 1.6 decades off, too high in 12, which passes (rev-vdW-DF2 was 1.0 decades off, too high in 10, and passes). The 43 full layers' densities were 27% off, which misses. On metals the outcome was right for 42 of 43 molecules that react on heating, and 18 of 27 that leave whole, which misses. Another 5 of its slowest cases hadn't ended. No rate was checked for a precursor of Mo, Ru or Hf, on a native oxide, or for any precursor on a layer.", "The layer is one packing in a small periodic cell, on an ideal slab, and a missing molecule repeats in every cell. A real layer has a range of gaps, and boundaries and dirt, and can spread aside to make room. A co-reactant can also change it, as by hydrolysing a silane's remaining ligands. So these numbers don't say whether a real film grows. No barrier in a layer has been checked against a measurement.", "Forty cases on layers were searched again, from another seed and with twice the effort. In r²SCAN+rVV10, 76 bound states moved by 0.06 eV on average (5% of the binding), and three were lower by 0.2 to 0.9 eV. 126 reactions' tops moved by 0.15 eV (13% of their mean distance from the gas's level): 12 were lower by 0.2 to 1.3 eV, and 14 higher by 0.2 to 1.0. So the fastest rate at 250 °C moved over a hundredfold on 17 of 75 faces. Both searches share their potentials and their rules for sites, and can miss the same path.", "Outside the rates, energies are electronic ones, extrapolated to no smearing, with no zero-point, thermal or entropy terms and no spin–orbit coupling. They hold for this slab and coverage, and the slab's size wasn't varied for this case.", "These are calculated steps on ideal slabs, and no forecast of whether or where a film grows, even where the methods agree. A rule that we built on such steps called 22 of 50 published cases of selective deposition rightly (44%), where always saying “no selectivity” gets 25.", "The SiO₂ slab isn't in its lowest form. The values here count from the slab as it was prepared, unless they say otherwise."], "doubts": ["This is one patch of 1.5 nm² of one glass, whose sites differ from each other and from other patches'. It has strained small rings, and hollows about 5 Å deep."], "on_the_full_layer": {"the_layer_alone": {"room_above_the_roomiest_site_Å": 3.6, "gap_eV": {"r²SCAN+rVV10": 3.87, "HSE06-D3(BJ)": 4.78}, "band_edges_from_the_vacuum_eV": {"r²SCAN+rVV10": {"highest_filled": -5.0, "lowest_empty": -1.13}, "HSE06-D3(BJ)": {"highest_filled": -5.66, "lowest_empty": -0.88}}, "dipole_e_Å": 0.12}, "binding": {"value": {"quantity": "adsorption energy of the whole precursor, which is negative where it binds", "eV": {"r²SCAN+rVV10": -0.71, "HSE06-D3(BJ)": -0.77, "optB88-vdW": -0.97, "rev-vdW-DF2": -0.63, "ωB97M-V": -0.8}, "agreement": "The slab's 5 methods with dispersion agree on the sign, and span 0.34 eV, or 48% of r²SCAN+rVV10's value."}, "held_by": "no bond or hydrogen bond, going by distances", "shortest_distances_Å": {"its C to an inhibitor's H": 2.75}, "height_of_its_Ti_above_the_undisturbed_layer's_highest_heavy_atom_Å": 2.1, "bader_charge_of_the_bound_molecule_e": 0.0}, "reactions": [{"sort": "exchange of its NMe₂ with the face's O–H", "equation": "O–H* + Ti(NMe₂)₄ → O–Ti(NMe₂)₃* + HNMe₂"}, {"sort": "an attack across the Si–O bond that anchors the inhibitor", "equation": "O–[C₄H₁₂NSi]* + Ti(NMe₂)₄ → O–Ti(NMe₂)₃* + [C₄H₁₂NSi]NMe₂"}], "rates": {"celsius": [150, 250, 350], "gas_pressure_Pa": 10, "log10_collisions_with_a_site_per_second": [4.2, 4.2, 4.1], "the_whole_molecule": {"vibrations": "estimated", "entropy_of_adsorption_J_per_mol_K_at_250_C_and_1_bar": -208, "desorption": {"log10_rate_constant_per_second": {"r²SCAN+rVV10": [11.7, "at once", "at once"], "rev-vdW-DF2": [12.6, "at once", "at once"], "optB88-vdW": [8.6, 10.6, 11.9], "HSE06-D3(BJ)": [11.0, 12.5, "at once"], "ωB97M-V": [10.7, 12.3, "at once"], "spread": [4.0, null, null]}}, "log10_share_of_sites_taken_if_it_did_not_react": {"r²SCAN+rVV10": [-7.4, -8.9, -9.8], "rev-vdW-DF2": [-8.4, -9.6, -10.5], "optB88-vdW": [-4.3, -6.4, -7.7], "HSE06-D3(BJ)": [-6.8, -8.4, -9.4], "ωB97M-V": [-6.5, -8.1, -9.2], "spread": [4.1, 3.2, 2.8]}}, "reactions": [{"equation": "O–H* + Ti(NMe₂)₄ → O–Ti(NMe₂)₃* + HNMe₂"}, {"equation": "O–[C₄H₁₂NSi]* + Ti(NMe₂)₄ → O–Ti(NMe₂)₃* + [C₄H₁₂NSi]NMe₂, where the inhibitor's group is in square brackets", "vibrations": "estimated", "over_its_transition_state_from_the_bound_molecule": {"log10_prefactor_per_second_at_250_C": 9.7, "log10_rate_constant_per_second": {"r²SCAN+rVV10": [-17.1, -12.0, -8.5], "rev-vdW-DF2": [-18.0, -12.7, -9.1], "optB88-vdW": [-16.8, -11.8, -8.3], "HSE06-D3(BJ)": [-19.7, -14.1, -10.3], "ωB97M-V": [-15.8, -10.9, -7.6], "spread": [3.9, 3.2, 2.7]}}, "log10_rate_per_site_per_second_if_it_were_the_only_reaction": {"r²SCAN+rVV10": [-24.5, -20.8, -18.3], "rev-vdW-DF2": [-26.3, -22.3, -19.6], "optB88-vdW": [-21.2, -18.1, -16.0], "HSE06-D3(BJ)": [-26.5, -22.4, -19.6], "ωB97M-V": [-22.3, -19.0, -16.8], "spread": [5.3, 4.3, 3.6]}}]}}, "on_the_layer_with_one_molecule_missing": {"the_layer_alone": {"room_above_the_roomiest_site_Å": 5.0, "gap_eV": {"r²SCAN+rVV10": 3.87, "HSE06-D3(BJ)": 4.79}, "band_edges_from_the_vacuum_eV": {"r²SCAN+rVV10": {"highest_filled": -5.25, "lowest_empty": -1.38}, "HSE06-D3(BJ)": {"highest_filled": -5.95, "lowest_empty": -1.16}}, "dipole_e_Å": -0.1}, "binding": {"value": {"quantity": "adsorption energy of the whole precursor, which is negative where it binds", "eV": {"r²SCAN+rVV10": -0.76, "HSE06-D3(BJ)": -0.81, "optB88-vdW": -1.03, "rev-vdW-DF2": -0.65, "ωB97M-V": -0.85}, "agreement": "The slab's 5 methods with dispersion agree on the sign, and span 0.38 eV, or 50% of r²SCAN+rVV10's value."}, "held_by": "no bond or hydrogen bond, going by distances", "shortest_distances_Å": {"its H to an inhibitor's H": 2.2}, "height_of_its_Ti_above_the_undisturbed_layer's_highest_heavy_atom_Å": 0.8, "bader_charge_of_the_bound_molecule_e": 0.01, "notes_on_the_results": {"doubts": ["The search met a form of the layer that lies 0.30 eV below the one that it was given, and its energies count from that."]}}, "reactions": [{"sort": "exchange of its NMe₂ with the face's O–H", "equation": "O–H* + Ti(NMe₂)₄ → O–Ti(NMe₂)₃* + HNMe₂"}, {"sort": "an attack across the Si–O bond that anchors the inhibitor", "equation": "O–[C₄H₁₂NSi]* + Ti(NMe₂)₄ → O–Ti(NMe₂)₃* + [C₄H₁₂NSi]NMe₂"}], "rates": {"celsius": [150, 250, 350], "gas_pressure_Pa": 10, "log10_collisions_with_a_site_per_second": [4.2, 4.2, 4.1], "the_whole_molecule": {"vibrations": "estimated", "entropy_of_adsorption_J_per_mol_K_at_250_C_and_1_bar": -208, "desorption": {"log10_prefactor_per_second_at_250_C": 18.8, "arrhenius_activation_energy_eV_at_250_C": {"r²SCAN+rVV10": 0.65, "optB88-vdW": 0.91, "HSE06-D3(BJ)": 0.7, "ωB97M-V": 0.73}, "log10_rate_constant_per_second": {"r²SCAN+rVV10": [11.1, 12.6, "at once"], "rev-vdW-DF2": [12.4, "at once", "at once"], "optB88-vdW": [7.9, 10.0, 11.4], "HSE06-D3(BJ)": [10.5, 12.1, "at once"], "ωB97M-V": [10.1, 11.8, 12.9], "spread": [4.5, null, null]}}, "log10_share_of_sites_taken_if_it_did_not_react": {"r²SCAN+rVV10": [-6.9, -8.4, -9.5], "rev-vdW-DF2": [-8.2, -9.5, -10.3], "optB88-vdW": [-3.7, -5.9, -7.3], "HSE06-D3(BJ)": [-6.2, -7.9, -9.0], "ωB97M-V": [-5.8, -7.6, -8.7], "spread": [4.5, 3.6, 3.0]}}, "reactions": [{"equation": "O–H* + Ti(NMe₂)₄ → O–Ti(NMe₂)₃* + HNMe₂"}, {"equation": "O–[C₄H₁₂NSi]* + Ti(NMe₂)₄ → O–Ti(NMe₂)₃* + [C₄H₁₂NSi]NMe₂, where the inhibitor's group is in square brackets", "vibrations": "estimated", "over_its_transition_state_from_the_bound_molecule": {"log10_prefactor_per_second_at_250_C": 9.6, "log10_rate_constant_per_second": {"r²SCAN+rVV10": [-7.9, -4.6, -2.3], "rev-vdW-DF2": [-8.9, -5.3, -2.9], "optB88-vdW": [-8.4, -5.0, -2.7], "HSE06-D3(BJ)": [-10.7, -6.9, -4.2], "ωB97M-V": [-7.8, -4.5, -2.2], "spread": [2.9, 2.4, 2.0]}}, "log10_rate_per_site_per_second_if_it_were_the_only_reaction": {"r²SCAN+rVV10": [-14.8, -13.0, -11.7], "rev-vdW-DF2": [-17.0, -14.8, -13.3], "optB88-vdW": [-12.1, -10.9, -10.0], "HSE06-D3(BJ)": [-17.0, -14.8, -13.2], "ωB97M-V": [-13.7, -12.1, -11.0], "spread": [4.9, 3.9, 3.3]}}]}}, "run_times": ["annealing of the layer with the learned potential PET-MAD and D3(BJ), 2 runs (135 to 152 atoms): 984 to 1,276 s each on 16 vCPUs (AMD EPYC).", "search for the precursor's poses on the layer with the learned potential PET-MAD and D3(BJ), 2 runs (172 to 189 atoms): 818 to 868 s each on 16 vCPUs (AMD EPYC, Intel Xeon).", "search for the precursor's reaction in the layer with the learned potential PET-MAD and D3(BJ), 4 runs (172 to 189 atoms): 3,076 to 3,792 s each on 16 vCPUs (AMD EPYC, Intel Xeon).", "r²SCAN+rVV10 relaxation of a molecule in the DFT code, with the learned potential PET-MAD choosing the steps (37 atoms): 45 s on 16 vCPUs (AMD EPYC).", "r²SCAN+rVV10 single point of a molecule in the DFT code, with a search for lower electronic states (37 atoms): 45 s on 16 vCPUs (AMD EPYC).", "r²SCAN+rVV10 relaxation, with the learned potential PET-MAD choosing the steps, 21 runs (135 to 189 atoms): 20 to 321 s each on 16 vCPUs (AMD EPYC, Intel Xeon).", "anneals by molecular dynamics, and relaxations with a learned potential, and not DFT, 6 runs (172 to 189 atoms): 136 to 192 s each on one shared H100.", "r²SCAN+rVV10 single point, with a search for lower electronic states, 17 runs (135 to 189 atoms): 72 to 563 s each on 16 vCPUs (AMD EPYC, Intel Xeon).", "r²SCAN+rVV10 search for a saddle in the DFT code, with the learned potential PET-MAD choosing the steps, 6 runs (172 to 189 atoms): 170 to 568 s each on 16 vCPUs (AMD EPYC, Intel Xeon).", "r²SCAN+rVV10 relaxation of a molecule in the DFT code, with the learned potential PET-MAD choosing the steps, 3 runs (10 to 27 atoms): 20 to 66 s each on 8 vCPUs (AMD EPYC).", "r²SCAN+rVV10 single point of a molecule in the DFT code, with a search for lower electronic states, 3 runs (10 to 27 atoms): 21 to 54 s each on 8 vCPUs (AMD EPYC).", "rev-vdW-DF2 single point, with a search for lower electronic states, 3 runs (135 to 152 atoms): 42 to 56 s each on 16 vCPUs (AMD EPYC).", "optB88-vdW single point, with a search for lower electronic states, 3 runs (135 to 152 atoms): 48 to 70 s each on 16 vCPUs (AMD EPYC).", "HSE06-D3(BJ) single point, with a search for lower electronic states, 3 runs (135 to 152 atoms): 16 to 24 s each on one H100.", "ωB97M-V single point, with a search for lower electronic states, 3 runs (135 to 152 atoms): 29 to 43 s each on one H100.", "rev-vdW-DF2 single point of a molecule in the DFT code, with a search for lower electronic states (37 atoms): 22 s on 16 vCPUs (AMD EPYC).", "optB88-vdW single point of a molecule in the DFT code, with a search for lower electronic states (37 atoms): 33 s on 16 vCPUs (AMD EPYC).", "HSE06-D3(BJ) single point of a molecule in the DFT code, with a search for lower electronic states (37 atoms): 10 s on one H200.", "ωB97M-V single point of a molecule in the DFT code, with a search for lower electronic states (37 atoms): 27 s on one H200.", "rev-vdW-DF2 single point of a molecule in the DFT code, with a search for lower electronic states, 3 runs (10 to 27 atoms): 14 to 101 s each on 8 vCPUs (AMD EPYC, Intel Xeon).", "optB88-vdW single point of a molecule in the DFT code, with a search for lower electronic states, 3 runs (10 to 27 atoms): 15 to 101 s each on 8 vCPUs (AMD EPYC, Intel Xeon).", "HSE06-D3(BJ) single point of a molecule in the DFT code, with a search for lower electronic states (10 atoms): 18 s on 8 vCPUs (AMD EPYC).", "ωB97M-V single point of a molecule in the DFT code, with a search for lower electronic states (10 atoms): 42 s on 8 vCPUs (AMD EPYC).", "HSE06-D3(BJ) single point of a molecule in the DFT code, with a search for lower electronic states, 2 runs (27 atoms): 14 to 16 s each on one H100.", "ωB97M-V single point of a molecule in the DFT code, with a search for lower electronic states, 2 runs (27 atoms): 15 to 16 s each on one H100.", "rev-vdW-DF2 single points on 7 structures in the DFT code, with a search for lower electronic states, 2 runs (172 to 189 atoms): 359 to 473 s each on 16 vCPUs (AMD EPYC, Intel Xeon).", "optB88-vdW single points on 7 structures in the DFT code, with a search for lower electronic states, 2 runs (172 to 189 atoms): 400 to 1,191 s each on 16 vCPUs (AMD EPYC, Intel Xeon).", "HSE06-D3(BJ) single points on 7 structures in the DFT code, with a search for lower electronic states, 2 runs (172 to 189 atoms): 107 to 111 s each on one H100.", "ωB97M-V single points on 7 structures in the DFT code, with a search for lower electronic states, 2 runs (172 to 189 atoms): 224 to 240 s each on one H100.", "r²SCAN+rVV10 force constants by finite differences in the DFT code, 9 runs (37 to 189 atoms): 100 to 1,699 s each on 16 vCPUs (AMD EPYC, Intel Xeon)."]}